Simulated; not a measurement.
{"formula": "Hg2RhF8", "space_group": "P-1", "property": "refractive index and optical absorption", "method": {"name": "r²SCAN by independent particles, moved to HSE06's gap, without excitons, local fields, phonons or spin–orbit coupling", "program": "dft", "known_error": "We have no test on magnets, and in our tests on 54 other crystals with direct gaps over 1.2 eV, it missed the refractive index measured below the gap by 3% on average."}, "notes": ["Spin–orbit coupling, which is left out, may change the gap and this spectrum.", "The onsets share the error of HSE06's gap. In our one test on a magnet of a 4d or 5d metal HSE06's gap was about 2 eV wider than the measured one, and in 44 magnetic insulators of 3d metals it missed by 0.7 eV on average.", "Coordinates of k are in the reciprocal axes of the conventional cell.", "The remaining notes are on the crystal's structure and ground state.", "The magnetic orders were compared without spin–orbit coupling, which is strong on Rh, and can change which is lowest.", "r²SCAN can choose the wrong magnetic order, or give one to a crystal that really has none."], "caution": "Some of these results are doubtful; see the notes after them.", "structure": {"cell": {"a": 4.597, "b": 5.914, "c": 6.136, "alpha": 76.16, "beta": 72.96, "gamma": 76.63}, "sites": [["Hg", "2i", 0.3612, 0.3503, 0.3337], ["Rh", "1a", 0, 0, 0], ["F", "2i", 0.1922, 0.608, 0.575], ["F", "2i", 0.2453, 0.6805, 0.0271], ["F", "2i", 0.2546, 0.1114, 0.1269], ["F", "2i", 0.2658, 0.0543, 0.696]], "relaxed_in": "r²SCAN", "starting_structure": "a calculated one from the Alexandria database"}, "values": {"refractive_index_at_long_wavelengths": 1.82, "electronic_permittivity": 3.32, "refractive_index_at_589_nm": 1.92, "refractive_index_at_589_nm_by_polarisation": {"at 41° from b": 1.77, "at 37° from c": 1.91, "at 12° from a": 2.06}, "birefringence_at_long_wavelengths": 0.16, "birefringence_at_589_nm": 0.288, "abbe_number": null, "onset_of_direct_absorption_at_1_per_μm_eV": 2.36, "onset_above_band_gap_eV": 0.04, "onset_of_direct_absorption_at_10_per_μm_eV": 2.4, "direct_absorption_at_589_nm_per_μm": 0, "efficiency_of_an_ideal_solar_cell_0.5_μm_thick_by_direct_absorption_percent": 8.6}, "ground_state": {"method": "r²SCAN", "program": "dft", "energy_above_hull_meV_per_atom": 0, "magnetic_order": "ferromagnetic", "kind_of_order_is_decided_in_this_method": false}, "notes_on_the_results": {"notes": ["Every transition is moved up by 1.77 eV, which makes the least direct gap 2.36 eV, as in HSE06. The band gap in HSE06 is 2.32 eV, and without phonons nothing is absorbed between the two.", "The transition across r²SCAN's least direct gap, at a point near k = (0.35, 0.32, −0.05), is forbidden or nearly so: its Kane energy 2|p|²/m is under 0.01 eV. No transition at that point up to 3.0 eV higher has a mean Kane energy of 1 eV. But absorption is strong just above that gap, so the transition across the least direct gap doesn't describe the edge.", "Some polarisation reaches 1 per μm at 2.36 eV, and at 2.68 eV all of them do, a spread of 0.32 eV. The first polarisation lies at 3° from a and the last nearly perpendicular to the ac plane, 88° apart. In between, the strongest absorption falls back to 0.27 per μm, at 2.55 eV.", "Up to 9 eV, the mean ε₂, smoothed by 0.1 eV, has peaks of 0.75 at 2.4 eV, 2.3 at 5.4 eV and 4.0 at 7.9 eV.", "The mean index doesn't rise from 656 nm to 486, where it is 1.88 and 1.76, so it has no Abbe number.", "Sunlight (AM1.5G) offers 8.6 mA/cm² above the band gap of 2.32 eV, of which a film 500 nm thick on a mirror, with no reflection at its front, absorbs 4.7. With only the radiative loss of a perfect absorber with that gap, a film's efficiency would be 8.6%. That is as uncertain as the absorption near the edge.", "The shift exceeds the gap that it corrects, so the strength of the absorption near the edge is uncertain. Where that absorption is strong, the index is uncertain too, even at long wavelengths. In a magnet one shift for all transitions is crude, and those within an ion's own shell, which colour many such crystals, are missing. If p, d or f levels of Hg form a band edge, spin–orbit coupling mixes them, which can brighten a weak or forbidden transition, though not one that parity forbids, and can shrink the spread between polarisations.", "The remaining notes are on the crystal's structure and ground state.", "The crystal's relaxation began in space group C2/m with 11 atoms in the primitive cell, and didn't keep that symmetry.", "The magnetic order is undecided, since the lowest states are too close to rank with confidence.", "The gap depends on the order: in r²SCAN and on the same k-points, another state, with opposed spins and no net moment, has a gap that is 0.07 eV wider.", "Without a U, the gap in r²SCAN of a compound with moments on an open d shell can be several times too narrow."]}, "run_times": {"this_property": ["HSE06 single point with band energies (11 atoms, 60 k-points, bands at 8 k-points, spin-polarised): 97 s on 16 vCPUs (Intel Xeon).", "r²SCAN single point with independent-particle optics (11 atoms, 240 k-points, 120-point k-mesh for the optics, 96 bands, k·p interpolation between the k-points, spin-polarised): 67 s on 16 vCPUs (Intel Xeon).", "r²SCAN single point with independent-particle optics (11 atoms, 240 k-points, 1 k-point for the optics, 20 empty bands, spin-polarised): 35 s on 16 vCPUs (Intel Xeon).", "Together these used 53 vCPU-minutes."]}}